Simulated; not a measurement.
{"material": "amorphous Si₄₆H₂₈N₂₆ at 2.117 g/cm³", "family": "covalent amorphous films", "design": {"base": "Si", "second": "N", "second_percent": 26, "third": "H", "third_percent": 28, "fourth": null, "fourth_percent": 0, "packing": 86}, "nominal_atomic_percent": {"H": 28.0, "N": 26.0, "Si": 46.0}, "method": "One cell of this glass, which learned potentials quenched from the melt and DFT then relaxed. One cell's values scatter about the glass's. Springs hindered gas molecules from forming while it was hot, and where there is Si they also hinder any O from bonding to C or H. The density is an input. So fast a quench leaves far more dangling bonds than a real film has, and the composition may really crystallise or unmix. VASP then calculated the cells in r²SCAN+rVV10 at one k-point, without spin. A cell counts as relaxed if no force is over 0.15 eV/Å. A learned potential proposes how the ions follow a strain or a field, and directions in which it slides are pinned. That can leave one cell's modulus a fifth too high. The moduli are Voigt's averages, an upper bound. Neighbours are counted within 0.4 Å of the sum of their covalent radii but not across four-membered rings, and their means are over the atoms other than hydrogen. The mean bond length averages each kind of bond's median, and leaves out bonds to hydrogen. The formation energy is from the elements' crystals and molecules, whose runs had their own cutoff and k-meshes, with no correction. The electrons' responses are plain r²SCAN's. The spectrum is of independent electrons on a finer mesh, with the empty bands raised by HSE06's shift. The index is at 633 nm, from ε∞ in a finite field, with that spectrum's dispersion. A defect's absorption can pull a cell's index below √ε∞.", "check_against_measurements": {"summary": "Against measurements on deposited films, at their measured densities, this method's mean error, and its root-mean-square error in a change, were: Young's modulus 15% high and 31% (9 cases, and 4 with no value); index 31% high and 76% (10 cases, and 7 with no value); dielectric constant κ 4% low and 23% (13 cases, and 1 with no value). Over amorphous materials of all sorts, they were 1% high and 2% for 50 bond lengths, and 1% high and 13% for 53 coordination numbers. The index did no better than predicting no change. No formation energy or thermal conductivity was compared.", "properties": {"Young's modulus": {"bar": "missed, with an error in a change of 31%, against a bar of 22% and 143% for predicting no change", "least_change_taken_as_resolved": "37%"}, "dielectric constant κ": {"bar": "missed, with an error in a change of 23%, against a bar of 15% and 40% for predicting no change", "least_change_taken_as_resolved": "27%"}, "mean bond length": {"bar": "missed, with an error in a change of 2.7% among films, against a bar of 2% and 22% for predicting no change", "least_change_taken_as_resolved": "4%"}, "mean coordination number": {"bar": "missed, with an error in a change of 13% (15% among films), against a bar of 10% and 69% for predicting no change", "least_change_taken_as_resolved": "17%"}}, "failed": {"refractive index": "an error in a change of 76%, against a bar of 3.5% and 18% for predicting no change"}}, "atoms_in_the_cell": {"H": 34, "N": 32, "Si": 56}, "density_g_per_cm3": 2.117, "youngs_modulus_gpa": 93.479, "mean_coordination": 3.614, "mean_bond_length_angstrom": 1.954, "formation_energy_ev_per_atom": -0.429, "pressure_gpa": -0.333, "static_dielectric_constant": 8.108, "refractive_index": 2.573, "bulk_modulus_gpa": 58.092, "shear_modulus_gpa": 37.944, "electronic_dielectric_constant": 5.767, "hse06_gap_between_levels_at_gamma_ev": 1.159, "failures": [], "structure_from_the_learned_potential": {"cubic_cell_side_angstrom": 11.726, "positions_angstrom": {"H": [[4.199, 0.59, 7.541], [1.588, 5.869, 4.55], [4.248, 5.173, 7.635], [3.773, 10.4, 6.306], [0.325, 0.381, 4.495], [1.827, 0.703, 3.592], [2.925, 7.399, 9.747], [1.2, 1.593, 10.911], [9.12, 11.041, 4.281], [6.604, 9.449, 6.642], [0.052, 4.815, 5.719], [4.129, 9.201, 8.815], [6.843, 1.027, 6.045], [9.63, 7.098, 2.061], [1.726, 2.723, 3.17], [2.619, 3.688, 9.596], [10.105, 9.4, 1.595], [4.506, 7.12, 6.023], [3.194, 3.275, 6.941], [3.88, 2.263, 4.882], [6.894, 8.537, 3.428], [7.632, 0.862, 4.651], [6.223, 6.705, 8.978], [8.066, 2.949, 10.049], [9.422, 9.969, 3.085], [2.265, 8.684, 7.048], [0.794, 8.621, 9.407], [1.56, 2.56, 5.391], [5.867, 3.709, 6.196], [1.082, 4.054, 8.566], [6.169, 4.429, 3.817], [6.454, 10.456, 4.787], [8.119, 8.96, 1.376], [9.678, 4.68, 11.017]], "N": [[0.539, 8.618, 0.291], [11.43, 6.424, 10.425], [8.926, 10.073, 3.986], [9.213, 4.915, 5.92], [10.466, 5.172, 3.444], [8.116, 11.605, 7.926], [4.081, 1.485, 9.966], [0.233, 7.715, 2.991], [10.108, 8.92, 10.306], [11.181, 1.107, 2.23], [5.794, 11.222, 9.298], [9.614, 7.433, 4.71], [7.474, 4.575, 8.046], [10.241, 0.134, 6.116], [8.783, 6.596, 9.448], [11.656, 1.886, 7.614], [6.279, 2.091, 8.213], [2.265, 9.35, 4.472], [0.631, 10.357, 2.424], [8.492, 11.148, 10.57], [1.225, 11.104, 6.754], [11.383, 9.62, 4.972], [9.267, 9.425, 6.753], [10.618, 2.649, 4.845], [8.908, 2.397, 7.054], [11.076, 11.132, 11.676], [10.262, 4.367, 8.531], [7.738, 7.1, 6.878], [10.806, 11.141, 8.75], [7.65, 9.075, 8.96], [2.834, 7.812, 2.011], [4.707, 4.575, 8.312]], "Si": [[7.647, 4.233, 1.201], [0.929, 5.843, 11.583], [2.293, 3.792, 2.297], [2.89, 3.183, 5.503], [3.528, 8.741, 3.373], [11.723, 11.197, 5.563], [6.406, 6.292, 1.462], [0.725, 9.209, 3.708], [4.122, 2.523, 1.499], [11.661, 2.411, 10.953], [4.483, 10.188, 9.872], [7.747, 8.772, 7.264], [7.139, 10.005, 3.556], [10.455, 6.875, 3.267], [8.969, 4.07, 7.416], [8.572, 8.166, 10.135], [3.071, 6.329, 10.778], [2.847, 5.163, 4.202], [10.405, 1.821, 6.381], [8.412, 6.369, 5.457], [2.865, 0.24, 10.289], [4.855, 2.703, 11.013], [5.176, 9.211, 0.153], [11.415, 9.869, 1.068], [1.181, 7.489, 1.48], [8.154, 0.523, 0.177], [0.36, 3.945, 0.867], [9.823, 9.032, 5.21], [10.116, 2.124, 3.218], [3.887, 4.408, 9.83], [10.577, 4.397, 4.979], [7.42, 10.775, 9.259], [7.302, 8.203, 0.394], [2.404, 9.875, 6.192], [9.633, 10.981, 7.458], [10.061, 5.509, 9.857], [7.548, 1.355, 7.278], [10.029, 4.147, 2.068], [0.646, 0.256, 8.245], [1.051, 0.321, 2.407], [4.482, 10.609, 1.894], [7.785, 1.461, 3.315], [7.472, 6.239, 8.374], [2.925, 0.474, 0.996], [10.161, 10.644, 10.293], [6.26, 3.115, 2.742], [10.479, 0.917, 0.618], [6.024, 3.722, 7.672], [4.121, 7.28, 0.884], [4.504, 6.868, 4.539], [6.584, 6.082, 3.839], [6.713, 11.573, 1.942], [5.072, 0.95, 8.681], [7.248, 2.637, 11.245], [11.622, 8.132, 10.466], [11.595, 3.233, 8.727]]}}, "structure_relaxed_by_dft": {"cubic_cell_side_angstrom": 11.726, "positions_angstrom": {"H": [[4.248, 0.557, 7.451], [1.694, 5.8, 4.562], [4.181, 5.091, 7.562], [3.778, 10.288, 6.389], [0.409, 0.429, 4.508], [1.864, 0.685, 3.505], [2.85, 7.364, 9.849], [1.271, 1.706, 11.015], [9.112, 11.086, 4.25], [6.583, 9.458, 6.653], [0.099, 4.805, 5.684], [4.22, 9.111, 8.768], [6.88, 1.059, 6.003], [9.632, 7.133, 2.045], [1.626, 2.71, 3.229], [2.606, 3.697, 9.519], [10.075, 9.386, 1.589], [4.388, 7.159, 6.017], [3.422, 3.141, 6.821], [3.73, 2.056, 4.705], [6.975, 8.521, 3.46], [7.7, 0.764, 4.609], [6.225, 6.711, 9.022], [7.987, 3.036, 10.117], [9.439, 9.998, 3.068], [2.121, 8.61, 7.012], [0.825, 8.632, 9.401], [1.54, 2.685, 5.466], [5.894, 3.719, 6.159], [1.081, 4.075, 8.539], [6.361, 4.665, 4.067], [6.462, 10.439, 4.798], [8.168, 9.015, 1.336], [9.697, 4.654, 11.039]], "N": [[0.521, 8.599, 0.297], [11.441, 6.422, 10.44], [8.945, 10.107, 3.97], [9.246, 4.953, 5.94], [10.415, 5.191, 3.444], [8.131, 11.629, 7.925], [4.039, 1.455, 9.888], [0.25, 7.712, 2.993], [10.123, 8.924, 10.304], [11.153, 1.097, 2.218], [5.794, 11.217, 9.273], [9.663, 7.472, 4.717], [7.476, 4.584, 8.047], [10.265, 0.15, 6.108], [8.797, 6.592, 9.47], [11.659, 1.87, 7.64], [6.283, 2.098, 8.191], [2.276, 9.372, 4.462], [0.599, 10.348, 2.421], [8.5, 11.171, 10.571], [1.235, 11.098, 6.764], [11.412, 9.643, 4.987], [9.257, 9.458, 6.731], [10.599, 2.663, 4.832], [8.93, 2.412, 7.058], [11.067, 11.127, 11.679], [10.269, 4.354, 8.555], [7.777, 7.121, 6.92], [10.821, 11.142, 8.745], [7.688, 9.104, 8.968], [2.853, 7.81, 2.005], [4.71, 4.596, 8.275]], "Si": [[7.46, 4.143, 1.367], [0.918, 5.821, 11.609], [2.239, 3.699, 2.287], [2.958, 3.11, 5.415], [3.546, 8.767, 3.361], [0.028, 11.229, 5.552], [6.446, 6.328, 1.542], [0.731, 9.215, 3.711], [4.019, 2.387, 1.451], [11.691, 2.448, 10.986], [4.482, 10.149, 9.806], [7.745, 8.798, 7.271], [7.151, 9.995, 3.565], [10.456, 6.895, 3.258], [8.98, 4.087, 7.422], [8.584, 8.171, 10.148], [3.077, 6.258, 10.832], [2.945, 5.111, 4.126], [10.419, 1.833, 6.375], [8.446, 6.419, 5.473], [2.821, 0.194, 10.167], [4.772, 2.657, 10.996], [5.186, 9.194, 0.118], [11.389, 9.85, 1.065], [1.202, 7.486, 1.486], [8.131, 0.542, 0.187], [0.268, 3.976, 0.944], [9.847, 9.074, 5.2], [10.051, 2.109, 3.211], [3.889, 4.387, 9.783], [10.589, 4.416, 4.973], [7.428, 10.799, 9.26], [7.323, 8.222, 0.404], [2.387, 9.825, 6.208], [9.643, 10.998, 7.447], [10.067, 5.5, 9.883], [7.563, 1.372, 7.256], [9.901, 4.156, 2.091], [0.65, 0.241, 8.239], [1.025, 0.306, 2.355], [4.482, 10.634, 1.851], [7.705, 1.493, 3.321], [7.474, 6.244, 8.399], [2.821, 0.418, 0.862], [10.165, 10.65, 10.289], [6.001, 3.116, 2.99], [10.48, 0.926, 0.589], [6.028, 3.735, 7.639], [4.166, 7.249, 0.903], [4.535, 6.896, 4.542], [6.661, 6.196, 3.931], [6.713, 11.561, 1.951], [5.074, 0.939, 8.621], [7.159, 2.637, 11.288], [11.637, 8.135, 10.455], [11.611, 3.233, 8.744]]}}, "run_times": ["melt and quenches on learned NEPs in LAMMPS, and an anneal on PET-MAD-S 1.6, 6 runs (122 to 126 atoms): 8,137 to 10,302 s each on 4 vCPUs (AMD EPYC).", "r²SCAN+rVV10 relaxation in VASP, 6 runs (122 to 126 atoms): 497 to 2,784 s each on 16 vCPUs (AMD EPYC, Intel Xeon).", "r²SCAN response to a field in VASP, 4 runs (122 to 126 atoms): 1,064 to 2,047 s each on 16 vCPUs (AMD EPYC, Intel Xeon).", "r²SCAN+rVV10 force constants in VASP, 4 runs (122 to 126 atoms): 581 to 1,123 s each on 16 vCPUs (AMD EPYC, Intel Xeon).", "r²SCAN+rVV10 elastic constants in VASP, 6 runs (122 to 126 atoms): 1,141 to 2,626 s each on 16 vCPUs (AMD EPYC, Intel Xeon).", "HSE06 levels in VASP, 4 runs (122 to 126 atoms): 110 to 156 s each on 16 vCPUs (AMD EPYC, Intel Xeon).", "r²SCAN optical spectrum in VASP, 4 runs (122 to 126 atoms): 651 to 954 s each on 16 vCPUs (AMD EPYC).", "r²SCAN response to a field in VASP (again, by damped steps, as the Born charges had missed their sum rule) (122 atoms): 4,852 s on 16 vCPUs (AMD EPYC)."]}